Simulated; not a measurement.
{"formula": "CaV2(P2O7)2", "space_group": "P-1", "property": "magnetic ground state among collinear orders", "method": {"name": "r²SCAN+U (U = 1 eV on V)", "program": "dft", "known_error": "On oxides and halides with a U in our tests, it told rightly whether a magnet has a net moment or is an antiferromagnet in 158 of 184, missed measured ordered moments by 0.3 μB on average, and gave an order to 10 of 11 that really have none. Its competing phases and elements may have used one too. Put on one zero, their energies agreed within 0.13 meV per atom in nine of ten, but about one magnetic run in fifty ended in another state."}, "notes": ["The moments are spins alone, and a site's is that within a sphere whose radius is about 0.4 of its atom's shortest bond.", "A label such as V1 counts that element's sites, in the structure's order.", "In our tests on oxides, the gap in r²SCAN with a U missed measured ones by 0.5 eV on average, and was about as often too wide as too narrow."], "caution": "Some of these results are doubtful; see the notes after them.", "structure": {"cell": {"a": 4.793, "b": 7.057, "c": 7.834, "alpha": 89.27, "beta": 87.98, "gamma": 72.95}, "sites": [["Ca", "1a", 0, 0, 0], ["V", "1b", 0, 0, 0.5], ["V", "1e", 0.5, 0.5, 0], ["P", "2i", 0.0318, 0.3848, 0.2478], ["P", "2i", 0.3855, 0.2145, 0.7142], ["O", "2i", 0.0828, 0.2138, 0.3686], ["O", "2i", 0.1106, 0.661, 0.9147], ["O", "2i", 0.1808, 0.0836, 0.7243], ["O", "2i", 0.1973, 0.4336, 0.662], ["O", "2i", 0.307, 0.4416, 0.2074], ["O", "2i", 0.3859, 0.8365, 0.4265], ["O", "2i", 0.5047, 0.2255, 0.8929]], "relaxed_in": "r²SCAN+U (U = 1 eV on V)", "starting_structure": "a guess, made by putting other elements into another crystal's structure, and relaxing or resizing it with learned potentials"}, "values": {"magnetic_order": "ferromagnetic", "kind_of_order_is_decided_in_this_method": false, "net_moment_μB_per_formula_unit": 4.0, "magnetisation_T": 0.18, "site_moments_μB": {"V1": 1.53, "V2": 1.54}, "list_of_orders": [{"order": "parallel spins", "energy_meV_per_magnetic_atom": 0}, {"order": "spins opposed in none of the V1–V1 pairs at 4.79 Å, all of the V1–V2 pairs at 5.32 Å and all of the V1–V1 pairs at 7.06 Å", "energy_meV_per_magnetic_atom": 0.0}, {"order": "spins opposed in all of the V1–V1 pairs at 4.79 Å, all of the V1–V2 pairs at 5.32 Å and none of the V1–V1 pairs at 7.06 Å", "energy_meV_per_magnetic_atom": 0.4}]}, "ground_state": {"method": "r²SCAN+U", "program": "dft", "energy_above_hull_meV_per_atom": 0}, "notes_on_the_results": {"notes": ["By their coarse meshes of k-points, the list's energies can be several meV off.", "The lowest orders that were compared lie within 1 meV per magnetic atom of each other, so in this method the crystal would order only below about 10 K, if at all, unless other pairs of spins couple more strongly.", "The magnetic order is undecided, since the lowest states are too close to rank with confidence. One of them has opposed spins and no net moment, and the values are for another.", "This is the lowest state found from 14 collinear starts. The list's distances and energies, per V, are from rougher runs with fewer k-points, on the structure relaxed from parallel spins. With the full k-points, and relaxed only where that promised a gain, the best other state lies within 0.1 meV per V of it. The gap depends on the order: in r²SCAN+U and on the same k-points, another state, with opposed spins and no net moment, has a gap that is 0.08 eV wider. The list leaves out further states, from +0.7 up.", "The electrons with a U may settle in several states, and this is the lowest that a search found in this cell."]}}